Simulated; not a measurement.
{"formula": "LaAu2", "space_group": "P6/mmm", "property": "orbital make-up of the electronic states", "method": {"name": "r²SCAN, with Löwdin's projections of the states", "program": "our DFT code", "known_error": "In our tests on 61 crystals, our DFT code and VASP agreed within 0.05 eV on a centre and 1 point on a share nine times in ten, but another choice of orbitals often changes a share by 10 to 60% of itself, and typically moves a centre by 0.1 eV, or by 0.3 for an early metal's d and 0.7 for a metal's p."}, "notes": ["Our DFT code projects the states on free atoms' orbitals, made orthogonal by Löwdin's method, and our own script averages over energy, so counts and shares are approximate.", "A shell's centre is the mean energy of the middle 80% of its filled states, over all its element's atoms, and its marks are the means around their 10% and 90% points. Its count includes its share of the bonds, so a formally empty shell has one too.", "Energies are from the Fermi level, and states are counted down to −12 eV, or −17 for La 5d. A shell may have gaps between its marks, so its centre is a mean and needn't be a level. Weight in a distant band can pull a mark far out, and the centre too.", "Densities of states are of both spins, and are converged to about 5%, except beside narrow peaks and in dips. Those at the Fermi level are averaged over about 0.1 eV, so beside a steep edge they take in its tail.", "The rest of the states lies in shells that aren't named, such as most elements' outer s, or in no orbital, as between the atoms. Most metals' empty p shells aren't projected on, so their neighbours' counts and shares take in part of that weight.", "The d shell of La is wide enough to take in part of the neighbours' states, so its weight in the filled states and at the Fermi level can be too high.", "The f shell of La is empty in the free atom, so its count is mixed in from other states, and its weight in the filled states and at the Fermi level depends much on the projection.", "These states are calculated without spin–orbit coupling, which would split Au 5d."], "values": {"filled_shells": {"La 5d": {"electrons_per_atom": 2.1, "centre_eV": -2.76, "lower_mark_eV": -6.1, "upper_mark_eV": -0.2}, "La 4f": {"electrons_per_atom": 0.2, "centre_eV": -2.24, "lower_mark_eV": -5.6, "upper_mark_eV": -0.1}, "Au 5d": {"electrons_per_atom": 9.6, "centre_eV": -4.68, "lower_mark_eV": -6.0, "upper_mark_eV": -3.3}}, "states_at_the_fermi_level_per_eV_per_atom": 0.72, "mean_states_per_eV_per_atom_in_ranges_from_the_fermi_level": {"−1.5 to 0 eV": 0.39, "−0.3 to 0 eV": 0.78, "0 to 0.3 eV": 0.75, "0 to 1.5 eV": 0.83}, "shares_at_the_fermi_level_percent": {"La 5d": 55, "La 4f": 7, "Au 5d": 5, "the rest": 32}, "states_at_the_fermi_level_per_eV_per_atom_of_its_element": {"La 5d": 1.2, "La 4f": 0.16, "Au 5d": 0.057}}, "structure": {"cell": {"a": 4.757, "c": 3.721}, "sites": [["La", "1a", 0, 0, 0], ["Au", "2d", "1/3", "2/3", 0.5]], "relaxed_in": "r²SCAN", "starting_structure": "a calculated one from the Materials Project"}, "ground_state": {"method": "r²SCAN", "program": "our DFT code", "energy_above_hull_meV_per_atom": 0, "magnetic_order": "none"}, "notes_on_the_results": {"notes": ["Within 1.5 eV of the Fermi level the density of states, per eV and atom and averaged over about 0.1 eV, is highest (1.23) at +1.25 eV. Within 1.5 eV of the Fermi level it is lowest (0.24) at −1.20 eV.", "The remaining notes are on the crystal's structure and ground state.", "The crystal's relaxation began in space group Imma with 6 atoms in the primitive cell, and ended within 0.03 Å of the higher symmetry of space group P6/mmm."]}, "run_times": {"this_property": ["Our DFT code, r²SCAN single point with density of states (3 atoms, 810 k-points, 4,608-point k-mesh for the density of states): 19 s on 4 vCPUs (AMD EPYC)."]}}